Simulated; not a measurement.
{"film": "amorphous In–Sb oxide (In:Sb = 5:1)", "defect": "one added H", "series": "Added H atoms in amorphous In–Sb oxide (In:Sb = 5:1), from site to site", "method": "Plane-wave PAW DFT in our DFT code, at the one k-point (¼, ¼, ¼) and at the film's own fixed lattice. r²SCAN found the structures, with the middle of a smooth cutoff at 330 eV in the searches and then at 540 eV. HSE06, DD-PBE0 and HISS are single points at those structures, at 510 eV. DD-PBE0 has 1/ε∞ = 0.25 of exact exchange, by the film's calculated ε∞, and HISS is a double range-separated hybrid. An even number of electrons was relaxed without spin, and then tested for a lower magnetic state in r²SCAN, but in the hybrids only at saddles with a narrow gap. \"HSE06, relaxed\" is no single point, but has each structure converged again in HSE06. At each charge DFT relaxed starting structures about the site, and for a full shell that stayed there a learned potential proposed more. The lowest form at the site was taken, which needn't be the lowest in the cell. Where hops were searched, it then settled, step by step, into any lower minimum that it reaches with its electrons kept, either over less than 0.2 eV or, if that minimum is no hop away, by a way no higher than its lowest hop. Values are for the settled form unless they say otherwise. H was searched throughout one sphere, of radius 3.5 Å about an O, so its forms lie at different places. At +1 it's a hydroxyl. At −1 it was searched as H⁻ on metal, and separately as a hydroxyl beside two electrons that metals trap within 4.2 Å of the H, and a level takes the lower of those in each method unless it says otherwise. That second search mostly began by drawing two metals together as the O between them made way, or by making room for a lone pair on any Sn, Sb or Ge. It had no learned potential, hops or settling, so how fast its form arises is unknown, and charge 0 wasn't started from it. A formation energy has the Fermi level at the conduction edge, counts O from ½O₂ and H from ½H₂ at rest, and has Kumagai and Oba's correction for a charge's images. A level (q/q′) is the Fermi level at which those charges tie. Levels are counted from the same method's conduction edge in the perfect cell, with its atoms at rest, so a negative one is in the gap and a positive one in the band. That edge is at Γ, from a 2×2×2 mesh. Electrons that spread over more than a quarter of the atoms are the band's, and give no value. Atoms' shares and charges, lengths and harmonic wavenumbers are r²SCAN's. A free energy adds the ideal gas and three modes for each atom that comes or goes, and no other change in the film's vibrations or edges. To see whether the glass itself had relaxed, each full shell's form was undone, with any missing O put back in the best of up to 25 holes. A form one hop away wasn't, and may include such a gain. It's the end of one of the lowest few hops, and others may end lower. A metal counts as bonded to O and to H within 2.65 and 2.45 Å for In and 2.55 and 2.25 Å for Sb. A bond to O is broken or made if it passes that by 0.15 Å on both sides. Coordinates are in Å from the O, the vacant site, the H or the middle of two H.", "film's_making": "The film is modelled by 6 cubic and periodic cells of 160 atoms, with no surface and no hydrogen of their own. They're fully oxidised (In at +3, Sb at +5), so no cation dopes them, and they have no carriers. A learned potential cooled each from a melt, at 30 K/ps from 1,900 to 700 K, at no pressure. Its cations began mixed at random, and cells so small can't show whether they would separate. 4 more of this film's cells were dropped for an O–O bond. r²SCAN relaxed the cells to zero pressure, though a cube keeps a shear stress, mostly of 1 to 2 GPa, and aged them: it put a vacancy (neutral, and +2) or a proton at each O, or a hydride beside each metal atom, relaxed, undid that and relaxed again, and kept forms that were over 0.04 eV lower with no O–O or metal–metal bond. A wider search can still find lower ones. A sputtered or ALD film isn't made so, and its structure may differ.", "known_errors": "A random sample of defects was repeated, across some tens of amorphous oxides of In or Sn with various other cations. At the same structures, 34 r²SCAN levels differed in VASP by 0.03 eV, and 70 formation energies by 0.05 (root mean squares; 2 and 4% of the gap). From each method's conduction edge, 136 levels lay on average 0.53 eV higher in r²SCAN than in the RPA with G₀W₀'s edge, and 0.38 higher in HSE06 (20 and 14% of G₀W₀'s gap). DD-PBE0's and HISS's differed from the RPA's by 2 and 4% of it (root mean squares), though their gaps are 19 and 23% wider. None of those was a one-electron level, or that of a hydroxyl's own search. At 16 sites in ten oxides with other cations than In, Ga and Zn, about 50% more starts were added to r²SCAN's search for a hydroxyl at −1. Fourteen kept their energy within 0.05 eV. One came out 0.09 eV higher, and one 0.74 lower, which lowers its level by about a third of r²SCAN's gap. The following tests are of the same methods in amorphous In–Ga–Zn oxides. At 34 sites r²SCAN's search was repeated with twice the effort and another seed. Of their 60 forms, 49 kept their energy within 0.05 eV. Seven came out lower, by up to 0.4 eV (about 30% of r²SCAN's gap), and four higher, by up to 0.75. Forms in five compositions were relaxed again in cells eight times as large, in r²SCAN at the lower cutoff and with no new search. Some bare vacancies then gave their electrons to the band, and fell by 0.4 to 1.5 eV (30% of r²SCAN's gap or more), so the small cell can hold forms that a film wouldn't. They were all three neutral ones whose filled level lay within 0.3 eV of the conduction edge, three of 13 from there to 0.7, and seven of nine at +1 within 0.6, but none of 13 deeper forms. With electrons kept at the defect, 39 levels moved by 0.05 eV (root mean square; 4% of that gap), and 81 formation energies by 0.06, but 20 others, in which more than five atoms move over 0.5 Å, by 0.18 (15%). Those tests were made before the hydroxyl was searched at −1. With about twice the starts its energy stayed within 0.05 eV at 17 of 24 sites, fell at six, by up to 0.3 eV (about 25% of r²SCAN's gap), and rose at one, by 0.4. A site then also starts from the whole cell's other minima, which lowered about one in eight, by a median of 0.3 eV and up to 1.2. Others may be missed by as much. In cells eight times as large, 20 forms with two electrons trapped beside one H were relaxed again too. Five of the nine whose filled level lay over r²SCAN's conduction edge or within 0.3 eV of it gave them to the band, but none of 11 deeper ones. With their electrons kept, their levels moved by 0.05 eV (root mean square; 3% of r²SCAN's gap). With the hydroxyl, 13 r²SCAN levels differed in VASP by 0.02 eV (2% of the gap), and 11 lay on average 0.57 eV over the RPA's, HSE06's 0.36 over, DD-PBE0's 0.04 under and HISS's 0.06 over (19, 12, 1 and 2% of G₀W₀'s gap). The correction for images puts its whole charge at the H, which by a model of two point charges lowers its level by about 0.02 eV.", "lab_check": "Nothing that this method gives for defects in this film has been checked against measurements. Against six measured amorphous oxides with Sn or Mg, HSE06's gaps were on average 31% too narrow, and HISS's and DD-PBE0's 12 and 15% off (root mean squares). What follows is of the same method in oxides of In, Ga and Zn alone. We found no measured thermodynamic level or formation energy of this defect in an amorphous film, so those and their trends with composition are unchecked. r²SCAN and HSE06 make H a shallow donor in crystalline ZnO, In₂O₃ and β-Ga₂O₃, as H or muonium is observed to be, while DD-PBE0 and HISS put its (+1/−1) level 0.3 eV under β-Ga₂O₃'s conduction edge. In dense amorphous InGaZnO₄ each method makes the lowest H⁺ stabler than the lowest H⁻ up to the conduction edge, in all eight cells, and in HSE06 no neutral atom was stable at any of 58 sites, as measured carriers and muons imply. A hydroxyl beside two trapped electrons, which was searched after that check, is stabler than the cell's lowest H⁺ at the edge in one of them in DD-PBE0 and HISS, and in none in r²SCAN or HSE06. With no bar set, H⁻'s filled level there (at the 50 or so sites where it stood out from the valence band) was on average 27% shallower in HSE06 than a measured state that grows with H but may be OH's, and 3 to 6% deeper in HISS and DD-PBE0. Five of hydrogen's harmonic wavenumbers in crystalline ZnO and In₂O₃ were 5.3% from measured ones in r²SCAN (root mean square, with the stretches' anharmonicity taken out), which just misses our bar of 5%. HSE06's gap of amorphous InGaZnO₄ is 21% under measured ones, and DD-PBE0's and HISS's are 8 to 9% over.", "cell": {"atoms": "In50 Sb10 O100", "side_Å": 12.85, "film's_density_g/cm³": 6.74}, "site": "cell 1, site 126, an O that was chosen at random, apart from its cell's others", "cell's_gap_eV": {"r²SCAN": 1.18, "HSE06": 2.13, "DD-PBE0": 2.82, "HISS": 3.06, "HSE06, relaxed": 2.23}, "calculated_static_permittivity_in_the_correction": 16.4, "charges": [{"charge": "+1", "starting_structures": "55, of which 10 went to another place or bonding", "hydrogen_is": "a hydroxyl", "hydrogen": [{"nearest_O_Å": 1.009, "next_O_Å": 1.57, "between_those_O_Å": 2.57, "nearest_O's_metals": "In at 2.18 Å (5 O), In at 2.19 Å (5 O), In at 2.40 Å (6 O)", "Bader_charge_e": 0.62}], "from_the_chosen_site_Å": 3.1, "film's_change": {"furthest_move": "In by 0.19 Å"}, "atoms_within_3.5_Å_xyz": "H 0.00 0.00 0.00; O -0.01 1.00 0.10; O -0.16 -1.56 0.11; In -2.18 1.25 0.10; In 1.59 -1.49 1.29; O -0.17 -0.78 2.59; In 0.74 2.01 -1.68; Sb -1.53 -1.94 1.57; O 2.72 0.22 1.17; O -2.74 -0.51 1.06; In 1.54 1.94 1.67; O 2.49 -1.06 -1.57; O -1.91 1.77 -1.86; O -1.04 -1.74 -2.56; O 0.35 0.65 -3.29; O 1.52 3.14 -0.05", "H's_wavenumbers_cm⁻¹": [2841, 1180, 1092], "formation_energy_eV": {"r²SCAN": -1.4, "HSE06": -1.31, "DD-PBE0": -1.0, "HISS": -1.0, "HSE06, relaxed": -1.24}, "of_which_the_images'_correction_in_r²SCAN_eV": 0.09, "to_add_for_a_free_energy_eV": {"for its H, against 0.05 bar of H₂": {"100 °C": 0.44, "250 °C": 0.56}}}, {"charge": "0", "searched_without": "any start from the hydroxyl beside trapped electrons, which with one electron may be a form too, and the lowest", "starting_structures": "2, of which 2 gave electrons to the conduction band", "no_form": "r²SCAN found none here, and the hybrids weren't tried."}, {"charge": "−1", "searched_as": "H⁻ on metal", "starting_structures": "45, of which 8 went to another place or bonding and 14 gave electrons to the conduction band", "hydrogen_is": "H on metal", "hydrogen": [{"nearest_O_Å": 2.287, "its_metals": "In at 1.76 Å (4 O), In at 2.02 Å (6 O)", "Bader_charge_e": -0.39}], "from_the_chosen_site_Å": 2.65, "film's_change": {"furthest_move": "O by 1.57 Å", "move_over_0.5_Å": "6 O, 2 In and 1 Sb", "bonds_broken": "5 In–O and 1 Sb–O", "bonds_made": "9 In–O and 1 Sb–O"}, "atoms_within_3.5_Å_xyz": "H 0.00 0.00 0.00; In 0.84 -1.20 0.99; In 1.10 0.90 -1.44; O -1.53 1.50 0.79; O 2.26 -0.92 -0.67; O -1.07 1.24 -1.93; O 1.26 2.37 0.18; O -1.25 -2.39 -0.31; O -0.82 -1.09 2.44; In -2.69 0.62 -0.67; Sb -0.42 3.06 0.93; O 0.78 -0.21 -3.26; In -2.27 0.64 2.50", "H's_wavenumbers_cm⁻¹": [1672, 1024, 523], "highest_filled_Kohn–Sham_level_with_over_8%_on_H,_where_near_or_over_the_valence_edge_eV": {"r²SCAN": -0.96, "HSE06": -1.75, "DD-PBE0": -2.43, "HISS": -2.55, "HSE06, relaxed": -1.81}, "formation_energy_eV": {"r²SCAN": 2.11, "HSE06": 1.98, "DD-PBE0": 1.67, "HISS": 1.71, "HSE06, relaxed": 1.93}, "of_which_the_images'_correction_in_r²SCAN_eV": 0.04, "a_lower_form_one_hop_away": {"hop": "H moves among the metals", "barrier_in_r²SCAN_eV": 0.55, "formation_energy_eV": {"r²SCAN": 2.03, "HSE06": 1.94, "DD-PBE0": 1.63, "HISS": 1.62, "HSE06, relaxed": 1.89}}}, {"charge": "−1", "searched_as": "a hydroxyl beside two trapped electrons", "starting_structures": "105, of which 66 gave electrons to the conduction band, 3 trapped their charge elsewhere in the film and 7 went to another place or bonding", "hydrogen_is": "a hydroxyl", "hydrogen": [{"nearest_O_Å": 1.035, "next_O_Å": 1.35, "between_those_O_Å": 2.38, "nearest_O's_metals": "In at 2.19 Å (6 O), In at 2.23 Å (5 O), In at 2.34 Å (7 O)", "Bader_charge_e": 0.63}], "trapped_electrons": {"of_the_highest_filled_level": "Sb with 5 O has 22% (and gains 0.95 e)"}, "from_the_chosen_site_Å": 3.46, "film's_change": {"furthest_move": "O by 2.89 Å", "move_over_0.5_Å": "9 O and 5 In", "bonds_broken": "7 In–O and 1 Sb–O", "bonds_made": "12 In–O"}, "atoms_within_3.5_Å_xyz": "H 0.00 0.00 0.00; O 0.27 0.57 0.82; O -0.39 -0.82 -1.00; In -0.80 -0.79 2.16; In -0.50 2.44 -0.12; In 0.80 -2.57 -0.48; In 0.72 -0.11 -2.64; In 2.58 0.85 0.55; O 2.45 -1.32 0.43; O 0.25 1.96 -2.06; O -0.49 -2.74 1.25; O 2.59 0.48 -1.58; Sb -2.16 -1.48 -1.74; O -2.31 2.18 0.87; O -2.81 -0.75 1.54; O 1.33 2.90 0.86; O -2.92 0.43 -1.72", "H's_wavenumbers_cm⁻¹": [2349, 1278, 1112], "trapped_electrons'_Kohn–Sham_level_eV": {"r²SCAN": -0.35, "HSE06": -0.93, "DD-PBE0": -1.59, "HISS": -1.53}, "formation_energy_eV": {"r²SCAN": 0.93, "HSE06": 0.9, "DD-PBE0": 0.6, "HISS": 0.79}, "of_which_the_images'_correction_in_r²SCAN_eV": 0.01, "relaxed_at_+1,_in_r²SCAN_at_the_lower_cutoff": {"over_the_form_given_at_+1_eV": 1.55, "film's_furthest_atom_from_its_first_place_Å": 2.83}}], "level_(+1/−1)_from_the_conduction_edge_eV": {"r²SCAN": 1.16, "HSE06": 1.11, "DD-PBE0": 0.8, "HISS": 0.9}, "that_level_with_each_form_at_−1_eV": {"searched as H⁻ on metal": {"r²SCAN": 1.75, "HSE06": 1.64, "DD-PBE0": 1.34, "HISS": 1.36, "HSE06, relaxed": 1.59}, "searched as a hydroxyl beside two trapped electrons": {"r²SCAN": 1.16, "HSE06": 1.11, "DD-PBE0": 0.8, "HISS": 0.9}}, "that_level_with_the_lower_forms_one_hop_away_eV": {"r²SCAN": 1.16, "HSE06": 1.11, "DD-PBE0": 0.8, "HISS": 0.9}, "stable_charge_at_the_conduction_edge,_before_any_hop": {"r²SCAN": "+1", "HSE06": "+1", "DD-PBE0": "+1", "HISS": "+1"}, "those_methods_agree_on_it": true, "notes": ["In the first form at −1, the film doesn't go back once the defect is undone, but in r²SCAN stays 0.46 eV over where it began.", "In the second form at −1, relaxing in HSE06 led to another structure, with a move of 0.7 Å, so that has no value.", "In the second form at −1, the film doesn't go back once the defect is undone, but in r²SCAN stays 1.42 eV over where it began."], "note_on_the_runs": "A run of rough relaxations has up to four, with the time of all and the steps of the longest.", "run_times": ["rough r²SCAN relaxations of a search, in our DFT code, 61 runs (160 to 161 atoms): 73 to 2,067 s each on 4 vCPUs (AMD EPYC, Intel Xeon).", "relaxations with a learned potential, and not DFT, 2 runs (161 atoms): 6 to 10 s each on one shared H100.", "r²SCAN relaxation and single point, in our DFT code, 6 runs (160 to 161 atoms): 123 to 520 s each on 8 vCPUs (AMD EPYC, Intel Xeon).", "single points in HSE06, DD-PBE0, HISS, with the search for lower states, in our DFT code, 4 runs (160 to 161 atoms): 591 to 1,117 s each on 16 vCPUs (AMD EPYC, Intel Xeon).", "HSE06 relaxation and single point, in our DFT code, 4 runs (160 to 161 atoms): 343 to 602 s each on 16 vCPUs (AMD EPYC).", "r²SCAN force constants by finite differences, in our DFT code, 3 runs (161 atoms): 282 to 675 s each on 8 vCPUs (AMD EPYC, Intel Xeon).", "the molecule H₂ in each method, in our DFT code (2 atoms): 65 s on one H200.", "single points in r²SCAN, HSE06, DD-PBE0, HISS, with the search for lower states, in our DFT code (160 atoms): 2,685 s on 32 vCPUs (AMD EPYC).", "single points in HSE06, with the search for lower states, in our DFT code (160 atoms): 43 s on one H100."]}